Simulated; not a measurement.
{"formula": "CuMg(SeO4)2", "space_group": "P2_1/c", "property": "a calculation that gave no result", "of": {"calculation": "magnetocrystalline anisotropy", "settings": {"functional": "r2SCAN", "self-consistent": false}}, "method": {"name": "magnetocrystalline anisotropy, for the crystal as relaxed in r²SCAN+U (U = 3 eV on Cu)", "program": "dft"}, "notes": ["The remaining notes are on the crystal's structure and ground state.", "In our tests on ten oxides and oxychlorides of divalent Cu, the gap in r²SCAN with a U missed measured ones by 0.4 eV on average, and was from 1.0 too narrow to 0.4 too wide.", "r²SCAN+U can choose the wrong magnetic order, or give one to a crystal that really has none."], "structure": {"cell": {"a": 5.01, "b": 8.857, "c": 8.077, "beta": 122.76}, "sites": [["Cu", "2a", 0, 0, 0], ["Mg", "2d", 0.5, 0, 0.5], ["Se", "4e", 0.1886, 0.1833, 0.7274], ["O", "4e", 0.1497, 0.6346, 0.9667], ["O", "4e", 0.1798, 0.1276, 0.2447], ["O", "4e", 0.2486, 0.1216, 0.937], ["O", "4e", 0.4874, 0.1281, 0.714]], "relaxed_in": "r²SCAN+U (U = 3 eV on Cu)", "starting_structure": "a guess, made by putting other elements into another crystal's structure, and relaxing or resizing it with learned potentials"}, "ground_state": {"method": "r²SCAN+U", "program": "dft", "energy_above_hull_meV_per_atom": 0, "magnetic_order": "antiferromagnetic"}, "notes_on_the_results": {"notes": ["The anisotropy is not settled, since second variation couldn't be solved, and self-consistent runs alone aren't made for an order of so low a symmetry. The finest k-mesh has 45 points, with a smearing of 0.05 eV."]}, "run_times": {"this_calculation": ["r²SCAN single point with force-theorem magnetic anisotropy, stopped by an error (24 atoms, 45 k-points, spin-polarised): 52 s on 16 vCPUs (AMD EPYC).", "r²SCAN single point (24 atoms, 45 k-points, spin-polarised): 27 s on 16 vCPUs (AMD EPYC).", "pymatgen, Ewald sums of magnetic dipoles: 1 s on 4 vCPUs (Intel Xeon).", "Together these used 21 vCPU-minutes."]}}